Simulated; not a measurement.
{"formula": "CuGaSe2", "space_group": "I-42d", "property": "relaxed structure and ground state", "method": {"name": "PBE", "program": "dft", "in_general": "The crystal is relaxed with density functional theory in a plane-wave PAW code, using PBE, a GGA functional, with spin. DFT starts from a learned potential's guess (PET-MAD or PET-OMat) where that lies near the starting structure, and from the starting structure too where the guess goes far. A few collinear magnetic orders are tried wherever a moment survives, and the relaxation keeps the starting symmetry unless such an order lowers it. All this is at 0 K, for perfectly ordered crystals, without zero-point energy, spin–orbit coupling, a Hubbard U or long-range dispersion forces."}, "structure": {"cell": {"a": 5.672, "c": 11.26}, "sites": [["Cu", "4a", 0, 0, 0], ["Ga", "4b", 0, 0, 0.5], ["Se", "8d", 0.2438, 0.25, 0.125]], "relaxed_in": "PBE", "starting_structure": "a measured one from the Crystallography Open Database", "before_relaxation": {"space_group": "I-42d", "cell": {"a": 5.619, "c": 11.026}, "sites": [["Cu", "4a", 0, 0, 0], ["Ga", "4b", 0, 0, 0.5], ["Se", "8d", 0.2506, 0.25, 0.125]]}}, "values": {"volume_Å3_per_atom": 22.64, "density_g_per_cm3": 5.34, "formation_energy_eV_per_atom": -0.478, "band_gap_eV": 0.0, "magnetic_order": "none"}, "measured": ["Measured at 293 K: a = 5.619 Å and c = 11.026 Å (Souilah et al., Journal of Solid State Chemistry, 2010; COD 1563485). The relaxed volume is 4.1% larger. In the measured cell, the relaxed fractional coordinates put every atom within 0.04 Å of its measured place."], "notes_on_the_results": {"notes": ["Relaxed CuGaSe₂: space group I-42d, 8 atoms in the primitive cell, 22.64 Å³ per atom, 5.34 g/cm³", "Neighbours: Cu has 4 Se at 2.43 Å [CuSe₄ tetrahedron]. Ga has 4 Se at 2.47 Å [GaSe₄ tetrahedron]. Se has 2 Cu at 2.43 Å and 2 Ga at 2.47 Å. The shortest Cu–Cu distance is 4.00 Å, Cu–Ga 4.00 Å and Ga–Ga 4.00 Å.", "Formation energy: −0.478 eV per atom, from fcc Cu (space group Fm-3m), α-Ga (space group Cmce) and trigonal Se (space group P3_121).", "Magnetism: no moments. No lower state came from starting with parallel spins.", "Band gap (PBE): none, or under 0.05 eV, as the valence and conduction bands touch or nearly do. They are at most 0.01 eV apart, and the search goes no further. The density of states at the Fermi level, averaged over about 0.1 eV, is under 0.02 per eV per atom."]}, "run_times": {"this_calculation": ["PBE single point, 5 runs (8 atoms): from 6 s (200 k-points, light settings) to 37 s (75 k-points, spin-polarised) on 4 vCPUs, summing to 95 s.", "PBE relaxation, 2 runs (8 atoms): 12 s (200 k-points, 2 steps) and 29 s (5×5×5 k-mesh, 5 steps) on 4 vCPUs (AMD EPYC).", "PBE single point with band energies, 2 runs (8 atoms, 245 k-points): 14 s (bands at 3 k-points) and 23 s (bands at 114 k-points) on 4 vCPUs.", "PBE single point with band energies (8 atoms, 245 k-points, bands at 392 k-points): 23 s on 16 vCPUs (Intel Xeon).", "Together these used 18 vCPU-minutes."]}}